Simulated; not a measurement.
{"formula": "Mg2As2O7·2H2O", "space_group": "P2_1/c", "property": "orbital make-up of the electronic states", "method": {"name": "r²SCAN, with Löwdin's projections of the states", "program": "our DFT code", "known_error": "In our tests on 61 crystals, our DFT code and VASP agreed within 0.05 eV on a centre and 1 point on a share nine times in ten, but another choice of orbitals often changes a share by 10 to 60% of itself, and typically moves a centre by 0.1 eV, or by 0.3 for an early metal's d and 0.7 for a metal's p."}, "notes": ["Our DFT code projects the states on free atoms' orbitals, made orthogonal by Löwdin's method, and our own script averages over energy, so counts and shares are approximate.", "A shell's centre is the mean energy of the middle 80% of its filled states, over all its element's atoms, and its marks are the means around their 10% and 90% points. Its count includes its share of the bonds, so a formally empty shell has one too.", "What a shell has below the lowest energy that is counted, as in the 2s bands of N, O and F, is left out, so its count can be short.", "Energies are from the valence-band top, and states are counted down to −12 eV, or −17 for As 4s. A shell may have gaps between its marks, so its centre is a mean and needn't be a level. Weight in a distant band can pull a mark far out, and the centre too.", "The shares of the highest filled and the lowest empty state are means over any states that are degenerate with them. Those within 0.3 eV can differ, since a flatter band nearby can outweigh that state.", "The remaining notes are on the crystal's structure and ground state.", "The gap in r²SCAN is typically 20 to 30% too narrow, by our tests."], "caution": "Some of these results are doubtful; see the notes after them.", "structure": {"cell": {"a": 6.468, "b": 14.135, "c": 9.667, "beta": 127.91}, "sites": [["Mg", "4e", 0.1729, 0.1157, 0.4133], ["Mg", "4e", 0.3184, 0.7468, 0.8601], ["H", "4e", -0.0637, 0.4529, 0.291], ["H", "4e", 0.1332, 0.0268, 0.7517], ["H", "4e", 0.319, 0.1926, 0.8282], ["H", "4e", 0.4432, 0.6371, 0.6301], ["As", "4e", 0.1081, 0.1842, 0.0543], ["As", "4e", 0.3933, 0.5797, 0.1541], ["O", "4e", -0.0009, 0.0025, 0.2446], ["O", "4e", 0.0319, 0.2124, 0.1877], ["O", "4e", 0.1391, 0.6532, 0.6497], ["O", "4e", 0.1979, 0.6501, 0.1677], ["O", "4e", 0.2964, 0.0802, 0.1383], ["O", "4e", 0.3002, 0.032, 0.6235], ["O", "4e", 0.3097, 0.2328, 0.5734], ["O", "4e", 0.4552, 0.6266, 0.0233], ["O", "4e", 0.4806, 0.1619, 0.9233]], "relaxed_in": "r²SCAN", "starting_structure": "a measured one from the Crystallography Open Database"}, "values": {"filled_shells": {"H 1s": {"electrons_per_atom": 0.4, "centre_eV": -6.34, "lower_mark_eV": -6.9, "upper_mark_eV": -3.4}, "As 4s": {"electrons_per_atom": 0.5, "centre_eV": -8.25, "lower_mark_eV": -9.1, "upper_mark_eV": -6.3}, "As 4p": {"electrons_per_atom": 1.2, "centre_eV": -4.38, "lower_mark_eV": -6.3, "upper_mark_eV": -2.4}, "O 2p": {"electrons_per_atom": 5.1, "centre_eV": -2.3, "lower_mark_eV": -6.1, "upper_mark_eV": -0.4}}, "shares_within_0.3_eV_of_the_valence_band_top_percent": {"O 2p": 98, "the rest": 1}, "shares_within_0.3_eV_of_the_conduction_band_bottom_percent": {"As 4s": 27, "O 2p": 21, "H 1s": 7, "As 4p": 1, "the rest": 45}, "shares_of_the_highest_filled_state_percent": {"O 2p": 98, "the rest": 1}, "shares_of_the_lowest_empty_state_percent": {"As 4s": 26, "O 2p": 18, "H 1s": 8, "the rest": 48}}, "ground_state": {"method": "r²SCAN", "program": "our DFT code", "energy_above_hull_meV_per_atom": 0, "magnetic_order": "none"}, "notes_on_the_results": {"notes": ["The rest of the states lies in shells that aren't named, such as most elements' outer s, or in no orbital, as between the atoms. At the conduction-band bottom it is so large that the named shells are a poor description. Most metals' empty p shells aren't projected on, so their neighbours' counts and shares take in part of that weight."]}, "run_times": {"this_property": ["Our DFT code, r²SCAN single point with density of states (68 atoms, 48 k-points, 288-point k-mesh for the density of states): 4.8 min on 16 vCPUs (Intel Xeon)."]}}